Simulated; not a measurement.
{"series": "dissociative adsorption, as the face changes (reaction: N₂H₄(g) → N₂H₃* + H*; crystal: GaN; cover of the other sites: none)", "what_changes": "the face", "about": "These values are gathered from the members' own records, and the series may have further members that aren't given here. A pair of members is compared in the methods that have both. The methods disagree on it if two put it in opposite orders, each by more than any stated margin, and it's otherwise too close to tell if one is within that margin. Signs are counted likewise. A percentage is null where the mean size is within the margin. Agreement between methods doesn't show that they're right.", "quantities": [{"quantity": "the barrier from the lowest earlier minimum on the surface to the saddle, in eV", "methods_and_checks": ["Plane-wave PAW DFT on slabs in the DFT code, with no zero-point terms. A learned potential proposed the structures, r²SCAN+rVV10 converged them, and any other method is a single point on those. This sort of step missed our check against measurements. Against 3 measured activation energies of hydrides' and HCl's sticking on Si(001) and Ge(001), with zero-point terms added and the lowest of our mechanisms for each, r²SCAN+rVV10 was off by 0.33 eV on average (98% of their mean size), and too low in each. On the same structures the error was 0.26 eV (77%) in HSE06-D3(BJ), 0.21 eV (62%) in rev-vdW-DF2, 0.19 eV (57%) in RPBE. An apparent activation energy of sticking is only a rough measure of the saddle's energy from the gas. RPBE has no dispersion term, so can put a state that dispersion binds, as it does a large adsorbed molecule, far too high. The methods' agreement is therefore also counted without it."], "members": [{"member": "(000-1)-2×2 with metal adatoms, at an adatom and the nearest rest atom (bare Ga and bare N)", "r²SCAN+rVV10": 0.41, "HSE06-D3(BJ)": 0.45, "rev-vdW-DF2": 0.29, "RPBE": 0.36}, {"member": "(0001)-2×2 with metal adatoms, at an adatom and the nearest rest atom (bare Ga and bare Ga)", "r²SCAN+rVV10": 1.12, "HSE06-D3(BJ)": 1.22, "rev-vdW-DF2": 1.03, "RPBE": 1.09}, {"member": "(10-10), at two bonded surface atoms (bare Ga and bare N)", "r²SCAN+rVV10": 0.63, "HSE06-D3(BJ)": 0.63, "rev-vdW-DF2": 0.66, "RPBE": 0.62, "ωB97M-V": 0.7}], "agreement": {"margin": 0.03, "all methods but RPBE": {"on_each_member's_sign": {"agree": 3, "disagree": 0}, "on_each_pair's_order": {"agree": 3, "disagree": 0}}, "all methods": {"on_each_member's_sign": {"agree": 3, "disagree": 0}, "on_each_pair's_order": {"agree": 3, "disagree": 0}}, "HSE06-D3(BJ) against r²SCAN+rVV10": {"on_each_member's_sign": {"agree": 3, "disagree": 0}, "on_each_pair's_order": {"agree": 3, "disagree": 0}, "mean_difference": 0.0467, "mean_absolute_difference_as_percent_of_the_mean_size": 6.5, "mean_absolute_difference_in_changes_between_members_as_percent_of_their_mean_size": 14.1}, "rev-vdW-DF2 against r²SCAN+rVV10": {"on_each_member's_sign": {"agree": 3, "disagree": 0}, "on_each_pair's_order": {"agree": 3, "disagree": 0}, "mean_difference": -0.06, "mean_absolute_difference_as_percent_of_the_mean_size": 11.1, "mean_absolute_difference_in_changes_between_members_as_percent_of_their_mean_size": 21.1}, "RPBE against r²SCAN+rVV10": {"on_each_member's_sign": {"agree": 3, "disagree": 0}, "on_each_pair's_order": {"agree": 3, "disagree": 0}, "mean_difference": -0.03, "mean_absolute_difference_as_percent_of_the_mean_size": 4.2, "mean_absolute_difference_in_changes_between_members_as_percent_of_their_mean_size": 5.6}}}, {"quantity": "the largest rise on the whole way from the reactants to the products, any desorption included, in eV", "methods_and_checks": ["Plane-wave PAW DFT on slabs in the DFT code, with no zero-point terms. A learned potential proposed the structures, r²SCAN+rVV10 converged them, and any other method is a single point on those. This sort of step missed our check against measurements. Against 3 measured activation energies of hydrides' and HCl's sticking on Si(001) and Ge(001), with zero-point terms added and the lowest of our mechanisms for each, r²SCAN+rVV10 was off by 0.33 eV on average (98% of their mean size), and too low in each. On the same structures the error was 0.26 eV (77%) in HSE06-D3(BJ), 0.21 eV (62%) in rev-vdW-DF2, 0.19 eV (57%) in RPBE. An apparent activation energy of sticking is only a rough measure of the saddle's energy from the gas. RPBE has no dispersion term, so can put a state that dispersion binds, as it does a large adsorbed molecule, far too high. The methods' agreement is therefore also counted without it."], "members": [{"member": "(000-1)-2×2 with metal adatoms, at an adatom and the nearest rest atom (bare Ga and bare N)", "r²SCAN+rVV10": 0.41, "HSE06-D3(BJ)": 0.45, "rev-vdW-DF2": 0.29, "RPBE": 0.36}, {"member": "(0001)-2×2 with metal adatoms, at an adatom and the nearest rest atom (bare Ga and bare Ga)", "r²SCAN+rVV10": 1.12, "HSE06-D3(BJ)": 1.22, "rev-vdW-DF2": 1.03, "RPBE": 1.09}, {"member": "(10-10), at two bonded surface atoms (bare Ga and bare N)", "r²SCAN+rVV10": 0.63, "HSE06-D3(BJ)": 0.63, "rev-vdW-DF2": 0.66, "RPBE": 0.62, "ωB97M-V": 0.7}], "agreement": {"margin": 0.03, "all methods but RPBE": {"on_each_member's_sign": {"agree": 3, "disagree": 0}, "on_each_pair's_order": {"agree": 3, "disagree": 0}}, "all methods": {"on_each_member's_sign": {"agree": 3, "disagree": 0}, "on_each_pair's_order": {"agree": 3, "disagree": 0}}, "HSE06-D3(BJ) against r²SCAN+rVV10": {"on_each_member's_sign": {"agree": 3, "disagree": 0}, "on_each_pair's_order": {"agree": 3, "disagree": 0}, "mean_difference": 0.0467, "mean_absolute_difference_as_percent_of_the_mean_size": 6.5, "mean_absolute_difference_in_changes_between_members_as_percent_of_their_mean_size": 14.1}, "rev-vdW-DF2 against r²SCAN+rVV10": {"on_each_member's_sign": {"agree": 3, "disagree": 0}, "on_each_pair's_order": {"agree": 3, "disagree": 0}, "mean_difference": -0.06, "mean_absolute_difference_as_percent_of_the_mean_size": 11.1, "mean_absolute_difference_in_changes_between_members_as_percent_of_their_mean_size": 21.1}, "RPBE against r²SCAN+rVV10": {"on_each_member's_sign": {"agree": 3, "disagree": 0}, "on_each_pair's_order": {"agree": 3, "disagree": 0}, "mean_difference": -0.03, "mean_absolute_difference_as_percent_of_the_mean_size": 4.2, "mean_absolute_difference_in_changes_between_members_as_percent_of_their_mean_size": 5.6}}}, {"quantity": "the saddle's energy from the gas, in eV", "methods_and_checks": ["Plane-wave PAW DFT on slabs in the DFT code, with no zero-point terms. A learned potential proposed the structures, r²SCAN+rVV10 converged them, and any other method is a single point on those. This sort of step missed our check against measurements. Against 3 measured activation energies of hydrides' and HCl's sticking on Si(001) and Ge(001), with zero-point terms added and the lowest of our mechanisms for each, r²SCAN+rVV10 was off by 0.33 eV on average (98% of their mean size), and too low in each. On the same structures the error was 0.26 eV (77%) in HSE06-D3(BJ), 0.21 eV (62%) in rev-vdW-DF2, 0.19 eV (57%) in RPBE. An apparent activation energy of sticking is only a rough measure of the saddle's energy from the gas. RPBE has no dispersion term, so can put a state that dispersion binds, as it does a large adsorbed molecule, far too high. The methods' agreement is therefore also counted without it."], "members": [{"member": "(000-1)-2×2 with metal adatoms, at an adatom and the nearest rest atom (bare Ga and bare N)", "r²SCAN+rVV10": -1.47, "HSE06-D3(BJ)": -1.45, "rev-vdW-DF2": -1.33, "RPBE": -0.71}, {"member": "(0001)-2×2 with metal adatoms, at an adatom and the nearest rest atom (bare Ga and bare Ga)", "r²SCAN+rVV10": -0.78, "HSE06-D3(BJ)": -0.68, "rev-vdW-DF2": -0.6, "RPBE": 0.18}, {"member": "(10-10), at two bonded surface atoms (bare Ga and bare N)", "r²SCAN+rVV10": -1.56, "HSE06-D3(BJ)": -1.47, "rev-vdW-DF2": -1.35, "RPBE": -0.61, "ωB97M-V": -1.41}], "agreement": {"margin": 0.03, "all methods but RPBE": {"on_each_member's_sign": {"agree": 3, "disagree": 0}, "on_each_pair's_order": {"agree": 2, "disagree": 0, "too_close_to_tell": 1}}, "all methods": {"on_each_member's_sign": {"agree": 2, "disagree": 1}, "on_each_pair's_order": {"agree": 2, "disagree": 1}}, "HSE06-D3(BJ) against r²SCAN+rVV10": {"on_each_member's_sign": {"agree": 3, "disagree": 0}, "on_each_pair's_order": {"agree": 2, "disagree": 0, "too_close_to_tell": 1}, "mean_difference": 0.07, "mean_absolute_difference_as_percent_of_the_mean_size": 5.5, "mean_absolute_difference_in_changes_between_members_as_percent_of_their_mean_size": 10.3}, "rev-vdW-DF2 against r²SCAN+rVV10": {"on_each_member's_sign": {"agree": 3, "disagree": 0}, "on_each_pair's_order": {"agree": 2, "disagree": 0, "too_close_to_tell": 1}, "mean_difference": 0.177, "mean_absolute_difference_as_percent_of_the_mean_size": 13.9, "mean_absolute_difference_in_changes_between_members_as_percent_of_their_mean_size": 9.0}, "RPBE against r²SCAN+rVV10": {"on_each_member's_sign": {"agree": 2, "disagree": 1}, "on_each_pair's_order": {"agree": 2, "disagree": 1}, "mean_difference": 0.89, "mean_absolute_difference_as_percent_of_the_mean_size": 70.1, "mean_absolute_difference_in_changes_between_members_as_percent_of_their_mean_size": 25.6}}}, {"quantity": "the adsorption energy, in eV", "methods_and_checks": ["Plane-wave PAW DFT on slabs in the DFT code, with no zero-point terms. A learned potential proposed the structures, r²SCAN+rVV10 converged them, and any other method is a single point on those. This sort of step missed our check against measurements. Against 3 measured activation energies of hydrides' and HCl's sticking on Si(001) and Ge(001), with zero-point terms added and the lowest of our mechanisms for each, r²SCAN+rVV10 was off by 0.33 eV on average (98% of their mean size), and too low in each. On the same structures the error was 0.26 eV (77%) in HSE06-D3(BJ), 0.21 eV (62%) in rev-vdW-DF2, 0.19 eV (57%) in RPBE. An apparent activation energy of sticking is only a rough measure of the saddle's energy from the gas. RPBE has no dispersion term, so can put a state that dispersion binds, as it does a large adsorbed molecule, far too high. The methods' agreement is therefore also counted without it."], "members": [{"member": "(000-1)-2×2 with metal adatoms, at an adatom and the nearest rest atom (bare Ga and bare N)", "r²SCAN+rVV10": -1.88, "HSE06-D3(BJ)": -1.9, "rev-vdW-DF2": -1.62, "RPBE": -1.08}, {"member": "(0001)-2×2 with metal adatoms, at an adatom and the nearest rest atom (bare Ga and bare Ga)", "r²SCAN+rVV10": -1.91, "HSE06-D3(BJ)": -1.9, "rev-vdW-DF2": -1.64, "RPBE": -0.91}, {"member": "(10-10), at two bonded surface atoms (bare Ga and bare N)", "r²SCAN+rVV10": -2.18, "HSE06-D3(BJ)": -2.11, "rev-vdW-DF2": -2.01, "RPBE": -1.23, "ωB97M-V": -2.11}], "agreement": {"margin": 0.03, "all methods but RPBE": {"on_each_member's_sign": {"agree": 3, "disagree": 0}, "on_each_pair's_order": {"agree": 2, "disagree": 0, "too_close_to_tell": 1}}, "all methods": {"on_each_member's_sign": {"agree": 3, "disagree": 0}, "on_each_pair's_order": {"agree": 2, "disagree": 0, "too_close_to_tell": 1}}, "HSE06-D3(BJ) against r²SCAN+rVV10": {"on_each_member's_sign": {"agree": 3, "disagree": 0}, "on_each_pair's_order": {"agree": 2, "disagree": 0, "too_close_to_tell": 1}, "mean_difference": 0.02, "mean_absolute_difference_as_percent_of_the_mean_size": 1.7, "mean_absolute_difference_in_changes_between_members_as_percent_of_their_mean_size": 30.0}, "rev-vdW-DF2 against r²SCAN+rVV10": {"on_each_member's_sign": {"agree": 3, "disagree": 0}, "on_each_pair's_order": {"agree": 2, "disagree": 0, "too_close_to_tell": 1}, "mean_difference": 0.233, "mean_absolute_difference_as_percent_of_the_mean_size": 11.7, "mean_absolute_difference_in_changes_between_members_as_percent_of_their_mean_size": 33.3}, "RPBE against r²SCAN+rVV10": {"on_each_member's_sign": {"agree": 3, "disagree": 0}, "on_each_pair's_order": {"agree": 2, "disagree": 0, "too_close_to_tell": 1}, "mean_difference": 0.917, "mean_absolute_difference_as_percent_of_the_mean_size": 46.1, "mean_absolute_difference_in_changes_between_members_as_percent_of_their_mean_size": 66.7}}}, {"quantity": "the reaction energy, in eV", "methods_and_checks": ["Plane-wave PAW DFT on slabs in the DFT code, with no zero-point terms. A learned potential proposed the structures, r²SCAN+rVV10 converged them, and any other method is a single point on those. This sort of step missed our check against measurements. Against 3 measured activation energies of hydrides' and HCl's sticking on Si(001) and Ge(001), with zero-point terms added and the lowest of our mechanisms for each, r²SCAN+rVV10 was off by 0.33 eV on average (98% of their mean size), and too low in each. On the same structures the error was 0.26 eV (77%) in HSE06-D3(BJ), 0.21 eV (62%) in rev-vdW-DF2, 0.19 eV (57%) in RPBE. An apparent activation energy of sticking is only a rough measure of the saddle's energy from the gas. RPBE has no dispersion term, so can put a state that dispersion binds, as it does a large adsorbed molecule, far too high. The methods' agreement is therefore also counted without it."], "members": [{"member": "(000-1)-2×2 with metal adatoms, at an adatom and the nearest rest atom (bare Ga and bare N)", "r²SCAN+rVV10": -2.87, "HSE06-D3(BJ)": -3.01, "rev-vdW-DF2": -2.6, "RPBE": -2.25}, {"member": "(0001)-2×2 with metal adatoms, at an adatom and the nearest rest atom (bare Ga and bare Ga)", "r²SCAN+rVV10": -1.39, "HSE06-D3(BJ)": -1.35, "rev-vdW-DF2": -1.15, "RPBE": -0.41}, {"member": "(10-10), at two bonded surface atoms (bare Ga and bare N)", "r²SCAN+rVV10": -3.15, "HSE06-D3(BJ)": -3.13, "rev-vdW-DF2": -2.88, "RPBE": -2.16, "ωB97M-V": -3.18}], "agreement": {"margin": 0.03, "all methods but RPBE": {"on_each_member's_sign": {"agree": 3, "disagree": 0}, "on_each_pair's_order": {"agree": 3, "disagree": 0}}, "all methods": {"on_each_member's_sign": {"agree": 3, "disagree": 0}, "on_each_pair's_order": {"agree": 2, "disagree": 1}}, "HSE06-D3(BJ) against r²SCAN+rVV10": {"on_each_member's_sign": {"agree": 3, "disagree": 0}, "on_each_pair's_order": {"agree": 3, "disagree": 0}, "mean_difference": -0.0267, "mean_absolute_difference_as_percent_of_the_mean_size": 2.7, "mean_absolute_difference_in_changes_between_members_as_percent_of_their_mean_size": 10.2}, "rev-vdW-DF2 against r²SCAN+rVV10": {"on_each_member's_sign": {"agree": 3, "disagree": 0}, "on_each_pair's_order": {"agree": 3, "disagree": 0}, "mean_difference": 0.26, "mean_absolute_difference_as_percent_of_the_mean_size": 10.5, "mean_absolute_difference_in_changes_between_members_as_percent_of_their_mean_size": 1.7}, "RPBE against r²SCAN+rVV10": {"on_each_member's_sign": {"agree": 3, "disagree": 0}, "on_each_pair's_order": {"agree": 2, "disagree": 1}, "mean_difference": 0.863, "mean_absolute_difference_as_percent_of_the_mean_size": 35.0, "mean_absolute_difference_in_changes_between_members_as_percent_of_their_mean_size": 21.0}}}]}